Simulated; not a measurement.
{"formula": "Ag2InGaS4", "space_group": "I-4", "property": "Raman spectrum", "method": {"name": "harmonic modes at Γ, from force constants, Born charges and Raman tensors by perturbation theory in r²SCAN, with Placzek's formula for a powder's areas at 532 nm and 300 K, off resonance", "program": "The DFT code, with our own scripts for the modes, their symmetries and their areas", "known_error": "In our tests on 40 insulators, half of 110 measured Raman lines were met within 1.4%, and nine in ten within 7%; the line of largest area was the one that is measured strongest in 8 of 10 crystals (whose spectra we took from memory), and no efficiency was set against a measured one."}, "notes": ["Strongest means of largest area. Widths aren't calculated, and a narrow line may stand taller.", "Only a few kinds of bond are examined in naming a mode's motion, so it may also stretch others.", "The remaining notes are on the crystal's structure and ground state.", "r²SCAN puts Cu's and Ag's filled d levels too high, so such a compound's gap is typically 0.6 to 1.1 eV too narrow, and can close."], "caution": "Some of these results are doubtful; see the notes after them.", "structure": {"cell": {"a": 5.823, "c": 10.873}, "sites": [["Ag", "2a", 0, 0, 0], ["Ag", "2c", 0, 0.5, 0.25], ["In", "2b", 0, 0, 0.5], ["Ga", "2d", 0, 0.5, 0.75], ["S", "8g", 0.2244, 0.2653, 0.6316]], "relaxed_in": "r²SCAN", "starting_structure": "a calculated one from the Materials Project"}, "values": {"lines_allowed_by_symmetry": 15, "strongest_line_cm-1": 279, "strongest_line_percent_of_area": 63, "strongest_line_efficiency_1e-9_per_cm_per_sr": 4600, "total_efficiency_1e-9_per_cm_per_sr": 7400, "lines": [{"frequency_cm-1": 32, "symmetry": "E", "area_percent_of_strongest": null, "kinetic_energy_and_motion": "Ag 80%"}, {"frequency_cm-1": 55, "symmetry": "B", "area_percent_of_strongest": 5, "kinetic_energy_and_motion": "Ag 83%"}, {"frequency_cm-1": 57, "symmetry": "B", "area_percent_of_strongest": 5, "kinetic_energy_and_motion": "Ag 57%, In 32%"}, {"frequency_cm-1": 83, "symmetry": "E", "area_percent_of_strongest": 4, "kinetic_energy_and_motion": "Ag 40%, In 35%, Ga 15%"}, {"frequency_cm-1": 137, "symmetry": "E", "area_percent_of_strongest": 10, "kinetic_energy_and_motion": "Ga 35%, Ag 26%, In 21%"}, {"frequency_cm-1": 163, "symmetry": "B", "area_percent_of_strongest": 2, "kinetic_energy_and_motion": "Ga 36%, In 33%, S 19%"}, {"frequency_cm-1": 201, "symmetry": "B", "area_percent_of_strongest": 11, "kinetic_energy_and_motion": "S 79%"}, {"frequency_cm-1": 215, "symmetry": "E", "area_percent_of_strongest": 18, "kinetic_energy_and_motion": "S 84%"}, {"frequency_cm-1": 237, "symmetry": "A", "area_percent_of_strongest": "<1", "kinetic_energy_and_motion": "S 100%"}, {"frequency_cm-1": 279, "symmetry": "A", "area_percent_of_strongest": 100, "kinetic_energy_and_motion": "S 100%"}, {"frequency_cm-1": 290, "symmetry": "E", "area_percent_of_strongest": "<1", "kinetic_energy_and_motion": "S 70%, In 15%"}, {"frequency_cm-1": 312, "symmetry": "B", "area_percent_of_strongest": 1, "kinetic_energy_and_motion": "S 85%"}, {"frequency_cm-1": 337, "symmetry": "B", "area_percent_of_strongest": "<1", "kinetic_energy_and_motion": "S 81%, Ga 16%; stretches Ga–S"}, {"frequency_cm-1": 343, "symmetry": "E", "area_percent_of_strongest": 1, "kinetic_energy_and_motion": "S 81%, Ga 17%; stretches Ga–S"}, {"frequency_cm-1": 343, "symmetry": "A", "area_percent_of_strongest": "<1", "kinetic_energy_and_motion": "S 100%; stretches Ga–S"}], "optical_modes_by_where_symmetry_allows_them": {"Raman": "3A", "Raman and infrared": "6B + 6E"}, "mean_electronic_permittivity": 6.39}, "ground_state": {"method": "r²SCAN", "program": "dft", "energy_above_hull_meV_per_atom": 0, "magnetic_order": "none"}, "notes_on_the_results": {"notes": ["Its lines under 50 cm⁻¹ aren't counted among the strongest, in the shares or in the efficiencies. They lie close to the laser's own line, and their areas go nearly as the inverse square of an unsure frequency. As calculated, and in percent of the strongest line above 50 cm⁻¹, the area is 2 at 32 cm⁻¹.", "In the vibration at 279 cm⁻¹, with the largest move of an atom taken as 0.1 Å, the first-order changes of length include +0.04 Å for Ga–S (2.29 Å long), +0.07 Å for In–S (2.48 Å long) and −0.06 Å for Ag–S (2.55 to 2.57 Å long).", "With a least direct gap of only 1.17 eV in r²SCAN, the Raman strengths are rough, and in our test a gap of 1.2 eV gave ZnO the wrong strongest line. They grow fast as a gap narrows, so any error in the gap shows in them, and a laser of 2.33 eV that is near the real gap, or above it, gives other strengths, by resonance.", "Polar modes are given at their transverse frequencies, with only the Raman area that is scattered within about 15 cm⁻¹ of those. Their longitudinal and oblique waves scatter at other frequencies, up to 368 cm⁻¹, and are left out of the lines, the total and the shares.", "A separate calculation of its harmonic spectrum, by frozen waves, found no imaginary mode at its own wavevectors."]}, "run_times": {"this_property": ["r²SCAN DFPT Γ-point phonons, permittivity and Born charges with their ground state (8 atoms, 128 k-points, 9×9×9 k-mesh for the density and further k-points of its own for the field's response): 80 s on 16 vCPUs (AMD EPYC).", "r²SCAN DFPT Raman tensors and χ⁽²⁾ with their ground state (8 atoms, 4×4×4 k-mesh, 8×8×8 k-mesh for the density and further k-points of its own for the field's response): 10 min on 16 vCPUs (Intel Xeon).", "Together these used 3.0 vCPU-hours."]}}